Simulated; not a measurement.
{"formula": "BaCrF4", "space_group": "I4/mcm", "property": "Bader charges", "method": {"name": "r²SCAN+U (U = 1 eV on Cr), with Bader's analysis of the density", "program": "our DFT code", "known_error": "In our tests on over 100 crystals, our DFT code's and VASP's mean charges of an element differed by 0.01 e in the median, and by about 0.3 e at most, in perchlorates, where our DFT code's match a calculation with all the electrons."}, "notes": ["A Bader charge is not an oxidation state: in a salt it's usually smaller, and in an alloy it also counts how the atoms share the space.", "Our own script averages the atoms' charges, and gives any maximum of the density on a bond between two like atoms of a non-metal or metalloid to those atoms.", "The remaining notes are on the crystal's structure and ground state.", "In our tests on five chlorides and bromides, the gap in r²SCAN with a U was up to 1.5 eV too narrow. We have tested no fluoride, whose gap may be several eV too narrow.", "r²SCAN+U can choose the wrong magnetic order, or give one to a crystal that really has none."], "caution": "The crystal's structure or ground state is in some doubt; see the notes after the results.", "values": {"mean_charges_e": {"Ba": 1.74, "Cr": 1.55, "F": -0.82}, "mean_basin_volumes_Å3": {"Ba": 23.6, "Cr": 13.4, "F": 15.8}}, "structure": {"cell": {"a": 6.016, "c": 11.216}, "sites": [["Ba", "4a", 0, 0, 0.25], ["Cr", "4d", 0, 0.5, 0], ["F", "16l", 0.1654, 0.6654, 0.122]], "relaxed_in": "r²SCAN+U (U = 1 eV on Cr)", "starting_structure": "a guess, made by putting other elements into another crystal's structure, and relaxing or resizing it with learned potentials"}, "ground_state": {"method": "r²SCAN+U", "program": "our DFT code", "energy_above_hull_meV_per_atom": 50, "magnetic_order": "ferromagnetic", "kind_of_order_is_decided_in_this_method": false}, "notes_on_the_results": {"notes": ["The remaining notes are on the crystal's structure and ground state.", "The lowest calculated mixture of competing phases rests on the fitted energy of Cr, with which that metal's compounds are usually off by 0.1 eV for each of its atoms, and seldom by over 0.3. Alloys and other metal-rich compounds of Cr are left out in r²SCAN+U, and one of them might lower the mixture.", "The magnetic order is undecided, since the lowest states are too close to rank with confidence.", "The gap depends on the order: in r²SCAN+U and on the same k-points, another state, with opposed spins and no net moment, has a gap that is 0.21 eV wider."]}, "run_times": {"this_property": ["Our DFT code, r²SCAN+U single point with Bader charges (12 atoms, 6×6×6 k-mesh, spin-polarised): 43 s on 4 vCPUs (AMD EPYC)."]}}